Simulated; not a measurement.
{"formula": "Ba4Sn3O10", "space_group": "Cmce", "property": "electric field gradients and quadrupole couplings", "method": {"name": "r²SCAN", "program": "dft", "known_error": "In our tests on 74 crystals, 83 quadrupole couplings of various elements lay typically 10% from the measured ones, and within 25% four times in five, though small ones can be far off."}, "notes": ["The gradients are for atoms at rest. Vzz is the tensor's principal value of largest size. A coupling is the size of eQVzz/h, for the isotope's tabulated quadrupole moment Q (Stone, IAEA, INDC(NDS)-0833, 2021). A site's number counts its element's sites in the structure's order.", "Spin–orbit coupling is left out, which can move the gradients at and beside Sn. In our tests it moved some heavy elements' by next to nothing, and Bi's in Bi₂Se₃ by over half.", "The remaining notes are on the crystal's structure and ground state.", "The gap in r²SCAN is typically 20 to 30% too narrow, by our tests."], "caution": "Some of these results are doubtful; see the notes after them.", "values": {"sites": {"Ba1": {"Vzz_1e21_V_per_m2": -12.4, "asymmetry": 0.44, "isotope": "137Ba", "quadrupole_coupling_size_MHz": 70.6, "highest_NQR_line_MHz": 36.4}, "Ba2": {"Vzz_1e21_V_per_m2": -5.23, "asymmetry": 0.47, "isotope": "137Ba", "quadrupole_coupling_size_MHz": 29.9, "highest_NQR_line_MHz": 15.5}, "Sn1": {"Vzz_1e21_V_per_m2": -5.99, "asymmetry": 0.92}, "Sn2": {"Vzz_1e21_V_per_m2": -5.37, "asymmetry": 0.14}, "O1": {"Vzz_1e21_V_per_m2": 9.2, "asymmetry": 0.17, "Vzz_axis": "towards a neighbouring Sn", "isotope": "17O", "quadrupole_coupling_size_MHz": 5.7, "highest_NQR_line_MHz": 1.7}, "O2": {"Vzz_1e21_V_per_m2": -5.14, "asymmetry": 0.54, "Vzz_axis": "along a", "isotope": "17O", "quadrupole_coupling_size_MHz": 3.18, "highest_NQR_line_MHz": 0.908}, "O3": {"Vzz_1e21_V_per_m2": 6.44, "asymmetry": 0.16, "Vzz_axis": "towards a neighbouring Sn", "isotope": "17O", "quadrupole_coupling_size_MHz": 3.99, "highest_NQR_line_MHz": 1.19}, "O4": {"Vzz_1e21_V_per_m2": -5.77, "asymmetry": 0.55, "Vzz_axis": "at 86° to its shortest bond (to Sn)", "isotope": "17O", "quadrupole_coupling_size_MHz": 3.57, "highest_NQR_line_MHz": 1.02}}}, "structure": {"cell": {"a": 5.983, "b": 13.424, "c": 13.841}, "sites": [["Ba", "8f", 0, 0.032, 0.3573], ["Ba", "8f", 0, 0.2357, 0.114], ["Sn", "4a", 0, 0, 0], ["Sn", "8f", 0, 0.1353, 0.8452], ["O", "8e", 0.25, 0.3858, 0.25], ["O", "8f", 0, 0.0315, 0.1456], ["O", "8f", 0, 0.2181, 0.3362], ["O", "16g", 0.2271, 0.1116, 0.9622]], "relaxed_in": "r²SCAN", "starting_structure": "a calculated one from the Materials Project"}, "ground_state": {"method": "r²SCAN", "program": "dft", "energy_above_hull_meV_per_atom": 80, "magnetic_order": "none"}, "notes_on_the_results": {"notes": ["By Löwdin's projections, O1's p orbital along the axis of Vzz holds 1.54 electrons, and the two across it 1.78 each on average; O3's p orbital along the axis of Vzz holds 1.55 electrons, and the two across it 1.74 each on average; O4's p orbital along the axis of Vzz holds 1.78 electrons, and the two across it 1.63 each on average. These counts move charge from anions to cations, so they compare only between sites with like neighbours, and to about 0.03 electron. In our tests such counts followed large changes of a gradient, but not always those of about 10%.", "Where the asymmetry is near 1, Vzz's sign and axis say little.", "The remaining notes are on the crystal's structure and ground state.", "The crystal lies 80 meV per atom above another structure of this formula, one from the Materials Project in space group I4/mmm."]}, "run_times": {"this_property": ["r²SCAN single point with electric field gradients (34 atoms, 80 k-points): 18 s on 16 vCPUs (AMD EPYC).", "r²SCAN single point (34 atoms, 80 k-points): 25 s on 16 vCPUs (AMD EPYC).", "Together these used 11 vCPU-minutes."]}}